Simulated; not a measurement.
{"formula": "K3SmAs2S8", "space_group": "C2/c", "property": "relaxed structure and ground state", "method": {"name": "r²SCAN0", "program": "our DFT code", "in_general": "The crystal is relaxed with density functional theory in our DFT code, a plane-wave PAW code, using r²SCAN0, a hybrid of r²SCAN with a quarter of exact exchange, with spin. DFT starts from a learned potential's guess (PET-MAD or PET-OMat) where that lies near the starting structure, and from the starting structure too where the guess goes far. A few collinear magnetic orders are tried wherever a moment survives, and the relaxation keeps the starting symmetry unless such an order lowers it. All this is at 0 K, for perfectly ordered crystals, without zero-point energy, spin–orbit coupling, a Hubbard U or long-range dispersion forces. Here r²SCAN relaxes each crystal first and searches its magnetic orders. r²SCAN0 then relaxes it again on a coarser k-mesh, and its energy is corrected to the usual mesh by the change that r²SCAN shows between the two. In HSE06, where we tested it, that leaves an error of about 2 meV per atom in an insulator, and up to 20 in a metal. Where both functionals give a crystal no moments and a gap of over 0.15 eV, and r²SCAN shows that the coarser mesh displaces its structure, that is corrected in the same way.", "caveats": ["Sm's empty 4f level may really lie below the conduction band, and narrow the gap.", "Here k is in the reciprocal axes of the conventional cell. r²SCAN0 is meant for wide gaps. In our tests, those that it put under 5 eV were 0.8 eV too wide on average.", "Holding 4f in the core can leave false steps in formation energy against La and Lu, which keep it in the valence. We haven't measured them in r²SCAN0. A frozen 4f shell overstates the lanthanides' contraction. In our r²SCAN tests against measured cells, insulators' volumes were typically 2% too large with Pr or Nd and 1 to 2% too small with Dy to Tm, against 0.5% too large with Y, La or Lu.", "Our PAW files hold the 4f electrons of Sm in the core, as those of a trivalent ion, so its 4f moments and levels are left out unless a method treats that shell by name."]}, "notes": ["Sm is calculated as trivalent, with its 4f electrons held in the core, so their moment and levels are left out. Its PAW file is pslibrary's, regenerated by Quantum ESPRESSO 7.5's atomic code with an added f projector that was set by agreement with VASP."], "structure": {"cell": {"a": 10.442, "b": 19.007, "c": 8.909, "beta": 117.2}, "sites": [["K", "4a", 0, 0, 0], ["K", "4e", 0, 0.2403, 0.25], ["K", "4e", 0, 0.4956, 0.25], ["Sm", "4e", 0, 0.7433, 0.25], ["As", "8f", 0.2184, 0.3759, 0.1029], ["S", "8f", 0.0106, 0.3561, 0.5193], ["S", "8f", 0.1839, 0.1768, 0.6557], ["S", "8f", 0.2007, 0.1721, 0.057], ["S", "8f", 0.2462, 0.014, 0.8724]], "relaxed_in": "r²SCAN0", "starting_structure": "a measured one from the Crystallography Open Database", "before_relaxation": {"space_group": "C2/c", "cell": {"a": 10.374, "b": 18.823, "c": 8.848, "beta": 117.01}, "sites": [["K", "4a", 0, 0, 0], ["K", "4e", 0, 0.2362, 0.25], ["K", "4e", 0, 0.495, 0.25], ["Sm", "4e", 0, 0.743, 0.25], ["As", "8f", 0.218, 0.3769, 0.104], ["S", "8f", 0.0129, 0.3562, 0.5177], ["S", "8f", 0.1835, 0.1768, 0.6524], ["S", "8f", 0.2008, 0.1718, 0.0593], ["S", "8f", 0.2461, 0.0115, 0.8716]]}}, "values": {"volume_Å3_per_atom": 28.08, "density_g_per_cm3": 2.85, "band_gap_eV": 3.84, "least_direct_gap_eV": 3.99, "magnetic_order_without_4f_moments": "none"}, "measured": ["Measured at 220 K: a = 10.374 Å, b = 18.823 Å, c = 8.848 Å and β = 117.01° (Wu et al., Inorganic Chemistry, 2006; COD 4332844). The relaxed volume is 2.2% larger. In the measured cell, the relaxed fractional coordinates put every atom within 0.08 Å of its measured place."], "notes_on_the_results": {"notes": ["Relaxed K₃SmAs₂S₈: space group C2/c, 28 atoms in the primitive cell, 28.08 Å³ per atom, 2.85 g/cm³", "Neighbours: K1 has 8 S (4 at 3.14 to 3.26 and 4 at 3.79 to 3.80 Å). K2 and K3 have 8 S at 3.21 to 3.54 Å. Sm has 8 S at 2.83 to 3.11 Å. As has 4 S (1 at 2.12 and 3 at 2.16 Å) [AsS₄ tetrahedron, angles 106 to 112°]. S1 and S2 have 1 As at 2.16 Å, 1 Sm at 2.83 to 2.86 Å and 3 K at 3.22 to 3.80 Å. S3 has 1 As at 2.16 Å, 2 Sm at 3.04 and 3.11 Å and 2 K at 3.51 and 3.79 Å. S4 has 1 As at 2.12 Å and 4 K at 3.14 to 3.30 Å. The shortest K–As distance is 3.81 Å.", "DFT ends in this structure both from the starting structure and from a learned potential's guess. Those two relaxations were in r²SCAN, from whose result r²SCAN0 went on.", "Formation energy: −1.146 eV per atom, from bcc K (space group Im-3m), rhombohedral Sm (space group R-3m), grey As (space group R-3m) and orthorhombic S₈ (space group Fddd).", "Holding 4f in the core can leave false steps in formation energy against La and Lu, which keep it in the valence. We haven't measured them in r²SCAN0. A frozen 4f shell overstates the lanthanides' contraction. In our r²SCAN tests against measured cells, insulators' volumes were typically 2% too large with Pr or Nd and 1 to 2% too small with Dy to Tm, against 0.5% too large with Y, La or Lu. Sm's empty 4f level may really lie below the conduction band, and narrow the gap.", "Magnetism: no moments. Sm's 4f moment is left out, since its 4f electrons are held in the core.", "r²SCAN had relaxed the crystal to 28.16 Å³ per atom.", "Band gap (r²SCAN0): 3.84 eV, indirect, from the zone-boundary point k = (0, 1, 0) to Γ. The least direct gap is 3.99 eV, at the zone-boundary point k = (0, 1, 0). On this structure r²SCAN's gap is 2.21 eV, and its least direct gap is 2.34 eV. Here k is in the reciprocal axes of the conventional cell. r²SCAN0 is meant for wide gaps. In our tests, those that it put under 5 eV were 0.8 eV too wide on average."]}, "run_times": {"this_calculation": ["The learned potential PET-OMat, first guess at the structure, which DFT may not use (28 atoms): 13 s on 4 vCPUs (AMD EPYC).", "Our DFT code, r²SCAN single point, 4 runs (28 atoms): from 11 s to 17 s (both of those: 48 k-points) on 16 vCPUs (AMD EPYC), summing to 62 s.", "Our DFT code, r²SCAN single point (28 atoms, 6 k-points): 15 s on 4 vCPUs (Intel Xeon).", "Our DFT code, r²SCAN relaxation, 2 runs (28 atoms, 6 steps): 16 s (12 k-points) and 18 s (16 k-points) on 16 vCPUs (AMD EPYC).", "Our DFT code, r²SCAN0 relaxation (28 atoms, 6 k-points, 6 steps): 29 min on 16 vCPUs (Intel Xeon).", "Our DFT code, r²SCAN single point with band energies, 2 runs (28 atoms, 16 k-points): 12 s (bands at 10 k-points) and 14 s (bands at 44 k-points) on 16 vCPUs.", "Our DFT code, r²SCAN0 single point (28 atoms, 12 k-points): 3.1 min on 32 vCPUs (Intel Xeon).", "Together these used 9.9 vCPU-hours."]}}